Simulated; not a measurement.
{"stack": "monoclinic HfO₂(010) between Mo(110) electrodes with 5.6 more O per nm²", "model": "The clean cell has 255 atoms and an area of 107 Å², with sides of 10.6 and 10.2 Å. It repeats the electrode and the oxide with no vacuum, so it's a shorted capacitor with two interfaces, whose outer planes of metal are 21.5 Å apart. The electrode is 5 atomic planes of bcc Mo(110). It's strained by +2.5% and −1.0% in the plane, to fit the oxide, which has r²SCAN's lattice. The oxide has 6 O atoms beyond its formula for each interface. From interface 1 to 2, its planes of 8 cations have 14, 16, 16, 16, 16, 16, 16 and 14 O atoms before, between and after them. The learned potential PET-MAD annealed its faces from 2200 K, with springs that kept the electrode whole and the layers from mixing. r²SCAN took the lowest of 3 such stacks, tried 14 local disturbances on it (none of the last round lowered it by over 0.06 eV), and relaxed its atoms and period. It is one model, and a real interface has many structures.", "method": "Plane-wave PAW DFT, with waves that fade out about a cutoff of 510 eV and end at 561, a shifted 2×2×1 k-mesh and 0.2 eV of Gaussian smearing, extrapolated to none. The meta-GGA r²SCAN relaxed all the atoms. The screened hybrid HSE06, the meta-GGA LAK and the GGA PBEsol are single points on its structures. Each functional's last run had a search for lower electronic states, and a free spin unless a note says otherwise. A hybrid gives the oxide the widest gap of these, and is the least suited to the metal. The edges of monoclinic HfO₂ are its own crystal's, unstrained, over the whole zone and with r²SCAN's shift from spin–orbit coupling. The edges are lined up by the potential at the oxide's inner atoms, and followed along its slope to 2 Å from the metal's outer plane.", "known_errors": "Against 10 measured barriers for electrons, in stacks with stoichiometric interfaces, HSE06 was 1.34 eV off on average (42% of their size), mostly too low. That failed our check, as it did no better between like cases than predicting no change. Against 8 measured barriers for electrons, in stacks with oxidised interfaces, HSE06 was 0.80 eV off on average (25% of their size), mostly too low. That failed our check, as it did no better between like cases than predicting no change. A defect's shift of the barrier had the measured sign in 9 of 9 cases in HSE06, as a median over sites, though 7 of those medians were under 0.1 eV. No formation energy or size of a shift was checked.", "barriers_from_the_fermi_level_eV": {"interface 1": {"electrons": {"HSE06": 1.72, "LAK": 1.47, "r²SCAN": 1.32, "PBEsol": 1.06}, "holes": {"HSE06": 3.96, "LAK": 3.34, "r²SCAN": 3.26, "PBEsol": 2.92}}, "interface 2": {"electrons": {"HSE06": 1.6, "LAK": 1.36, "r²SCAN": 1.21, "PBEsol": 0.95}, "holes": {"HSE06": 4.08, "LAK": 3.45, "r²SCAN": 3.37, "PBEsol": 3.03}}}, "rise_of_an_electron's_energy_towards_interface_2_eV_per_nm": {"HSE06": {"monoclinic HfO₂(010)": -0.07}, "LAK": {"monoclinic HfO₂(010)": -0.06}, "r²SCAN": {"monoclinic HfO₂(010)": -0.06}, "PBEsol": {"monoclinic HfO₂(010)": -0.06}}, "bader_electrons_gained_by_the_electrode_per_nm2_of_interface": {"HSE06": -7.28, "LAK": -7.38, "r²SCAN": -7.19, "PBEsol": -6.84}, "states_at_the_fermi_level_per_eV_and_oxide_atom_by_distance_from_interface_1": {"HSE06": {"2 Å": 0.063, "5 Å": 0.002, "8 Å": 0.0, "11 Å": 0.0, "14 Å": 0.0, "16 Å": 0.002, "19 Å": 0.06}, "LAK": {"2 Å": 0.075, "5 Å": 0.003, "8 Å": 0.0, "11 Å": 0.0, "14 Å": 0.0, "16 Å": 0.003, "19 Å": 0.073}, "r²SCAN": {"2 Å": 0.082, "5 Å": 0.004, "8 Å": 0.0, "11 Å": 0.0, "14 Å": 0.0, "16 Å": 0.004, "19 Å": 0.081}, "PBEsol": {"2 Å": 0.098, "5 Å": 0.006, "8 Å": 0.0, "11 Å": 0.0, "14 Å": 0.0, "16 Å": 0.006, "19 Å": 0.098}}, "bonds_from_the_electrode_to_the_oxide_in_r²SCAN": {"interface 1": {"Mo–Hf": {"per_nm2": 0.9, "mean_angstrom": 3.52}, "Mo–O": {"per_nm2": 27.1, "mean_angstrom": 2.18}}, "interface 2": {"Mo–O": {"per_nm2": 29.0, "mean_angstrom": 2.2}}}, "structure_in_r²SCAN": {"lattice_angstrom": [[10.59, 0.0, 0.0], [-1.682, 10.088, 0.0], [-0.184, -0.726, 30.254]], "atoms_angstrom": ["Mo 7.63 3.09 0.09", "Mo 7.86 5.64 0.01", "Mo 8.12 8.35 0.06", "Mo 4.97 2.48 0.05", "Mo 5.20 5.19 -0.09", "Mo 5.57 7.80 -0.08", "Mo 5.88 10.58 0.10", "Mo 2.30 1.73 -0.05", "Mo 2.36 4.39 -0.02", "Mo 2.67 7.07 -0.09", "Mo 2.85 9.72 -0.07", "Mo -0.48 1.11 -0.18", "Mo -0.21 3.83 0.12", "Mo -0.07 6.46 0.07", "Mo 0.19 9.11 0.11", "Mo 8.96 2.09 2.24", "Mo 9.13 4.78 2.24", "Mo 6.17 1.39 2.15", "Mo 6.44 4.11 2.24", "Mo 6.66 6.78 2.21", "Mo 6.98 9.49 2.15", "Mo 3.75 3.44 2.14", "Mo 3.99 6.12 2.12", "Mo 4.22 8.79 2.11", "Mo 1.02 2.72 2.17", "Mo 1.29 5.45 2.22", "Mo 1.52 8.10 2.21", "Mo 1.80 10.81 2.17", "Mo -1.18 7.42 2.22", "Mo -0.91 10.13 2.16", "Mo 7.66 3.10 4.39", "Mo 7.92 5.78 4.43", "Mo 8.19 8.48 4.43", "Mo 4.95 2.42 4.37", "Mo 5.19 5.11 4.40", "Mo 5.48 7.80 4.39", "Mo 5.73 10.50 4.38", "Mo 2.25 1.75 4.38", "Mo 2.51 4.46 4.38", "Mo 2.77 7.14 4.40", "Mo 3.02 9.81 4.36", "Mo -0.48 1.07 4.40", "Mo -0.20 3.77 4.43", "Mo 0.05 6.45 4.43", "Mo 0.30 9.14 4.42", "Mo 8.92 2.07 6.61", "Mo 9.17 4.78 6.63", "Mo 6.20 1.39 6.51", "Mo 6.41 4.09 6.56", "Mo 6.68 6.78 6.62", "Mo 6.96 9.45 6.62", "Mo 3.73 3.44 6.64", "Mo 3.97 6.13 6.66", "Mo 4.25 8.82 6.61", "Mo 1.06 2.77 6.54", "Mo 1.27 5.47 6.66", "Mo 1.53 8.14 6.62", "Mo 1.82 10.84 6.59", "Mo -1.20 7.43 6.68", "Mo -0.91 10.13 6.65", "Mo 7.58 2.95 8.69", "Mo 7.86 5.63 8.74", "Mo 8.00 8.44 8.91", "Mo 5.03 2.37 8.72", "Mo 5.28 5.11 8.84", "Mo 5.46 7.78 8.85", "Mo 5.72 10.48 8.83", "Mo 2.25 1.73 8.79", "Mo 2.41 4.31 8.82", "Mo 2.70 7.24 8.88", "Mo 3.06 9.85 8.64", "Mo -0.39 1.30 8.68", "Mo -0.20 3.91 8.86", "Mo 0.08 6.55 8.94", "Mo 0.26 9.20 8.73", "O 9.67 8.14 10.23", "O 4.07 7.91 10.54", "O 12.98 2.91 10.54", "O 5.00 2.79 10.69", "O 11.04 10.35 10.62", "O 7.64 10.18 9.98", "O 14.14 5.46 10.06", "O 6.53 5.27 10.61", "Hf 12.56 11.57 11.51", "Hf 7.12 11.50 11.54", "Hf 13.52 6.45 11.74", "Hf 8.05 6.43 11.53", "Hf 10.89 8.68 11.90", "Hf 5.47 8.74 11.98", "Hf 11.56 3.43 11.97", "Hf 6.33 3.63 11.99", "O 12.67 9.71 12.48", "O 7.20 9.78 12.69", "O 13.21 4.68 12.63", "O 7.97 4.80 12.74", "O 8.50 12.33 13.06", "O 3.21 12.38 13.12", "O 9.42 7.36 12.88", "O 4.12 7.38 13.10", "O 11.16 12.28 13.05", "O 5.87 12.38 13.16", "O 12.08 7.35 13.17", "O 6.76 7.30 13.12", "O 9.95 9.76 13.40", "O 4.62 9.78 13.57", "O 10.66 4.75 13.32", "O 5.30 4.82 13.35", "Hf 13.46 8.77 14.17", "Hf 8.17 8.70 14.08", "Hf 14.27 3.69 14.12", "Hf 8.98 3.69 14.12", "Hf 9.89 11.45 14.58", "Hf 4.59 11.53 14.60", "Hf 10.75 6.44 14.53", "Hf 5.47 6.47 14.58", "O 13.40 10.49 15.23", "O 8.17 10.43 15.23", "O 14.30 5.42 15.23", "O 9.03 5.41 15.24", "O 12.18 7.86 15.65", "O 6.89 7.86 15.61", "O 12.99 2.79 15.58", "O 7.71 2.82 15.63", "O 9.55 7.83 15.64", "O 4.24 7.86 15.70", "O 10.36 2.80 15.67", "O 5.04 2.85 15.72", "O 10.79 10.45 16.09", "O 5.49 10.48 16.11", "O 11.67 5.40 16.01", "O 6.38 5.40 16.04", "Hf 12.53 11.53 16.75", "Hf 7.26 11.51 16.72", "Hf 13.40 6.47 16.72", "Hf 8.11 6.47 16.71", "Hf 10.81 8.70 17.15", "Hf 5.52 8.73 17.16", "Hf 11.64 3.68 17.14", "Hf 6.36 3.68 17.17", "O 12.55 9.77 17.82", "O 7.27 9.77 17.82", "O 13.39 4.72 17.81", "O 8.09 4.73 17.82", "O 8.54 12.38 18.19", "O 3.24 12.37 18.22", "O 9.39 7.34 18.18", "O 4.09 7.33 18.21", "O 11.18 12.38 18.27", "O 5.89 12.38 18.28", "O 12.03 7.32 18.28", "O 6.74 7.33 18.27", "O 9.92 9.76 18.67", "O 4.62 9.76 18.68", "O 10.74 4.73 18.64", "O 5.44 4.73 18.66", "Hf 13.45 8.73 19.32", "Hf 8.17 8.72 19.31", "Hf 14.29 3.69 19.32", "Hf 9.00 3.68 19.30", "Hf 9.90 11.50 19.75", "Hf 4.61 11.51 19.75", "Hf 10.75 6.46 19.75", "Hf 5.45 6.48 19.75", "O 13.46 10.46 20.42", "O 8.16 10.46 20.41", "O 14.29 5.43 20.41", "O 9.00 5.43 20.39", "O 12.17 7.86 20.79", "O 6.87 7.87 20.78", "O 13.02 2.81 20.79", "O 7.72 2.82 20.78", "O 9.53 7.85 20.87", "O 4.23 7.85 20.89", "O 10.37 2.82 20.86", "O 5.07 2.81 20.87", "O 10.81 10.47 21.26", "O 5.52 10.47 21.26", "O 11.66 5.41 21.24", "O 6.35 5.43 21.24", "Hf 12.55 11.51 21.91", "Hf 7.26 11.52 21.90", "Hf 13.39 6.48 21.92", "Hf 8.09 6.48 21.89", "Hf 10.82 8.72 22.34", "Hf 5.51 8.73 22.35", "Hf 11.66 3.66 22.33", "Hf 6.36 3.69 22.32", "O 12.55 9.78 23.04", "O 7.26 9.79 23.02", "O 13.40 4.73 23.00", "O 8.10 4.74 22.97", "O 8.56 12.36 23.38", "O 3.24 12.38 23.37", "O 9.38 7.35 23.38", "O 4.07 7.35 23.43", "O 11.20 12.38 23.48", "O 5.90 12.38 23.42", "O 12.02 7.33 23.43", "O 6.72 7.34 23.44", "O 9.94 9.78 23.86", "O 4.58 9.78 23.83", "O 10.75 4.73 23.81", "O 5.45 4.73 23.83", "Hf 13.46 8.77 24.53", "Hf 8.19 8.75 24.47", "Hf 14.29 3.68 24.48", "Hf 9.00 3.70 24.45", "Hf 9.94 11.49 24.99", "Hf 4.59 11.54 24.91", "Hf 10.76 6.44 24.91", "Hf 5.46 6.45 24.94", "O 13.52 10.45 25.73", "O 8.27 10.41 25.69", "O 14.32 5.36 25.63", "O 9.01 5.43 25.57", "O 12.19 7.80 25.92", "O 6.93 7.87 25.91", "O 12.97 2.88 26.00", "O 7.68 2.88 25.89", "O 9.57 7.85 26.09", "O 4.26 7.78 26.18", "O 10.32 2.81 25.99", "O 5.08 2.83 26.01", "O 11.00 10.45 26.48", "O 5.62 10.43 26.26", "O 11.62 5.41 26.44", "O 6.40 5.48 26.42", "Hf 12.59 11.76 27.15", "Hf 7.20 11.61 27.04", "Hf 13.38 6.37 27.12", "Hf 8.16 6.51 27.12", "Hf 10.89 8.65 27.43", "Hf 5.69 8.76 27.37", "Hf 11.47 3.62 27.58", "Hf 6.42 3.74 27.51", "O 12.85 10.57 28.84", "O 7.02 10.00 28.39", "O 12.76 2.35 28.52", "O 8.08 4.83 28.23", "O 8.45 12.32 28.49", "O 3.04 13.15 28.50", "O 9.70 7.21 28.65", "O 1.97 7.80 28.45", "O 1.37 7.11 10.65", "O 9.42 5.42 10.21", "O 10.34 2.53 10.54", "O 7.76 2.94 10.69", "O 7.02 0.37 10.94", "O 6.81 7.86 10.58", "O 1.10 -0.27 28.93", "O 7.39 2.19 28.32", "O 6.18 -1.29 29.03", "O 6.80 7.38 28.49", "O 4.22 6.07 28.83", "O 2.14 4.94 28.54"]}, "run_times": ["relaxation with r²SCAN (255 atoms): 154 s on 16 vCPUs (AMD EPYC).", "single point with r²SCAN (255 atoms): 1,104 s on 32 vCPUs (AMD EPYC).", "single point with HSE06 (255 atoms): 253 s on one H100.", "single point with LAK (255 atoms): 1,455 s on 32 vCPUs (AMD EPYC).", "single point with PBEsol (255 atoms): 464 s on 32 vCPUs (AMD EPYC)."]}